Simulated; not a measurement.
{"formula": "ZrO2", "space_group": "Pca2_1", "property": "a dopant's or impurity's charge states, levels and formation energy", "of": {"defect": "interstitial Fe"}, "series": ["Guests between the atoms in ZrO2 (Pca2_1)", "Fe between the atoms in different crystals"], "results": {"r²SCAN": {"method": {"name": "r²SCAN supercell at one k-point, searched from several starting structures in PBEsol, corrected for its size, and set against HSE06's band edges, with the energies of the states that are stable or nearly so from a larger supercell of 192 atoms", "program": "VASP 6.6.1 for the supercells and the alignment of the band edges, and our DFT code for the host's permittivities, gap in HSE06 and competing phases, with our own scripts for the search, the relaxations and the size correction", "known_error": "As it's run here, against 10 measured levels of interstitials (all in Si or Ge), this method was 0.08 eV off on average, or 7% of the gap (18% at worst), where guessing mid-gap is 27% off. Any that it didn't find in the gap (2) count as at its edge. That passed our mark. The tests of the method as it's run here weren't blind: the calculation, and our rules for which values count, were refined after results on those cases had been seen, though nothing was fitted to them. Formation energies were checked only for 8 interstitial 3d metals in Si, and were 0.43 eV (16%) from measured ones on average, and mostly too low.", "formation_energies": "They are VASP's, all lowered by 0.13 eV, which is our DFT code's difference from it on single points at a charge of +2, each with its own elements. That is because VASP's PAW files here are lighter. At a charge of +5 the shifted energy still lies about 0.30 eV above our DFT code's."}, "values": {"host_band_gap_in_HSE06_eV": 5.5, "stable_charges": [5, 4, 3, 2, 1, 0, -1, -2], "further_charges_may_be_stable": true, "transition_levels": [{"charges": "+5/+4", "above_valence_band_eV": 0.49, "below_conduction_band_eV": 5.0}, {"charges": "+4/+3", "above_valence_band_eV": 1.15, "below_conduction_band_eV": 4.35}, {"charges": "+3/+2", "above_valence_band_eV": 2.14, "below_conduction_band_eV": 3.36}, {"charges": "+2/+1", "above_valence_band_eV": 2.87, "below_conduction_band_eV": 2.63}, {"charges": "+1/0", "above_valence_band_eV": 4.05, "below_conduction_band_eV": 1.45}, {"charges": "0/-1", "above_valence_band_eV": 4.18, "below_conduction_band_eV": 1.32}, {"charges": "-1/-2", "above_valence_band_eV": 5.06, "below_conduction_band_eV": 0.44}], "formation_energy_with_fermi_level_at_valence_band_top_eV": {"+5": -6.49, "+4": -6.0, "+3": -4.85, "+2": -2.71, "+1": 0.16, "0": 4.21, "-1": 8.39, "-2": 13.45}, "formation_energy_with_fermi_level_in_mid_gap_eV": 2.79, "growth_for_these_energies": {"favours_the_defect": "most", "chemical_potentials_from_elements_at_0_K_eV": {"Fe": 0.0}, "in_equilibrium_with": ["elemental Fe"]}, "unpaired_electrons": {"+5": 3, "+4": 2, "+3": 1, "+2": null, "+1": 3, "0": null, "-1": 1, "-2": 0}}, "bader_charges": {"method": "Bader's partition of r²SCAN's density in our DFT code, on VASP's structures and spins, in units of e. They are usually much smaller than formal charges.", "by_the_cell's_charge": {"+5": {"guest": 1.89, "nearest_neighbours": [{"element": "O", "count": 6, "mean_charge": -1.16, "in_the_perfect_crystal": -1.35}]}, "+4": {"guest": 1.7, "nearest_neighbours": [{"element": "O", "count": 6, "mean_charge": -1.22, "in_the_perfect_crystal": -1.35}]}, "+3": {"guest": 1.47, "nearest_neighbours": [{"element": "O", "count": 6, "mean_charge": -1.27, "in_the_perfect_crystal": -1.35}]}, "+2": {"guest": 1.18, "nearest_neighbours": [{"element": "O", "count": 6, "mean_charge": -1.3, "in_the_perfect_crystal": -1.35}]}, "+1": {"guest": 0.95, "nearest_neighbours": [{"element": "O", "count": 5, "mean_charge": -1.34, "in_the_perfect_crystal": -1.35}]}, "0": {"guest": 0.66, "nearest_neighbours": [{"element": "O", "count": 5, "mean_charge": -1.34, "in_the_perfect_crystal": -1.35}]}, "−1": {"guest": 0.4, "nearest_neighbours": [{"element": "O", "count": 5, "mean_charge": -1.34, "in_the_perfect_crystal": -1.35}]}, "−2": {"guest": 0.08, "nearest_neighbours": [{"element": "O", "count": 4, "mean_charge": -1.34, "in_the_perfect_crystal": -1.35}]}}}, "second_code": {"method": "Our DFT code repeated the stable states in r²SCAN as single points on VASP's structures and spins, with its own PAW files and its own energies of the elements. It then searched each for a lower electronic state, with the spin free and the atoms held. The structures, the band edges, any change in a larger supercell and any hydrogen-like estimate are taken from the first calculation, so those aren't checked.", "levels_above_valence_band": {"(+5/+4)": {"VASP_eV": 0.49, "dft_eV": 0.57, "difference_as_percent_of_the_gap": 1.5}, "(+4/+3)": {"VASP_eV": 1.15, "dft_eV": 1.25, "difference_as_percent_of_the_gap": 1.9}, "(+3/+2)": {"VASP_eV": 2.14, "dft_eV": 2.26, "difference_as_percent_of_the_gap": 2.1}, "(+2/+1)": {"VASP_eV": 2.87, "dft_eV": 2.91, "difference_as_percent_of_the_gap": 0.7}, "(+1/0)": {"VASP_eV": 4.05, "dft_eV": 4.07, "difference_as_percent_of_the_gap": 0.5}, "(0/−1)": {"VASP_eV": 4.18, "dft_eV": 4.2, "difference_as_percent_of_the_gap": 0.3}, "(−1/−2)": {"VASP_eV": 5.06, "dft_eV": 5.08, "difference_as_percent_of_the_gap": 0.3}}, "formation_energy_from_the_elements_in_mid_gap": {"VASP_eV": 2.92, "dft_eV": 2.79, "difference_as_percent": -4.4}, "search_by_charge": {"+5": "It found no state more than 0.05 eV lower.", "+4": "It found no state more than 0.05 eV lower.", "+3": "It found no state more than 0.05 eV lower.", "+2": "It found no state more than 0.05 eV lower.", "+1": "It found no state more than 0.05 eV lower.", "0": "It found no state more than 0.05 eV lower.", "−1": "It found no state more than 0.05 eV lower.", "−2": "It found no state more than 0.05 eV lower."}}, "g0w0": {"method": "Our DFT code ran G₀W₀ from r²SCAN, without spin–orbit coupling, on the host's own cell, with a k-mesh of 3×3×3, and on the defect's closed shells, with the supercell's 96 sites and one k-point. A closed shell's quasiparticle gives the level with the atoms held, and our own code corrects that for the cell's size, taking its charge as a point. VASP's energy of the relaxation that follows is added where an electron leaves, and subtracted where one arrives. A level that takes several electrons at once is the mean of its steps. These levels weren't converged in the cell's size or checked against measurements, and a d or f level can depend strongly on the functional from which G₀W₀ starts.", "host's_gap_eV": 5.74, "levels": {"(+3/+2)": {"r²SCAN's_level_as_percent_of_HSE06's_gap": 39, "G₀W₀'s_level_above_its_valence_band_eV": 2.18, "as_percent_of_its_gap": 38, "steps": [{"from_charge": 2, "to_charge": 3, "G₀W₀'s_level_with_the_atoms_held_eV": 1.47, "r²SCAN's_relaxation_energy_eV": 0.8, "change_in_a_larger_supercell_eV": -0.09}]}, "(−1/−2)": {"r²SCAN's_level_as_percent_of_HSE06's_gap": 92, "G₀W₀'s_level_above_its_valence_band_eV": 4.99, "as_percent_of_its_gap": 87, "steps": [{"from_charge": -2, "to_charge": -1, "G₀W₀'s_level_with_the_atoms_held_eV": 3.75, "r²SCAN's_relaxation_energy_eV": 1.23, "change_in_a_larger_supercell_eV": 0.01}]}}}}, "HSE06": {"method": {"name": "HSE06 supercell at one k-point, with the atoms relaxed from where r²SCAN left them after a search in PBEsol, and also from where the other hybrid did, and corrected for its size, with r²SCAN's changes of energy in a larger supercell of 192 atoms", "program": "Our DFT code, after the semilocal runs in VASP 6.6.1, with our own scripts for the search, the relaxations and the size correction", "known_error": "As it's run here, against 9 measured levels of interstitials (all in Si or Ge), this method was 0.13 eV off on average, or 12% of the gap (28% at worst), where guessing mid-gap is 26% off. Any that it didn't find in the gap (2) count as at its edge. That missed our pass mark, since it lacked over a fifth of the levels. It gave no value for 1 more. The tests of the method as it's run here weren't blind: the calculation, and our rules for which values count, were refined after results on those cases had been seen, though nothing was fitted to them."}, "values": {"host_band_gap_eV": 5.53, "stable_charges": [4, 3, 2, 1, 0, -1, -2], "further_charges_may_be_stable": true, "transition_levels": [{"charges": "+4/+3", "above_valence_band_eV": 1.05, "below_conduction_band_eV": 4.48}, {"charges": "+3/+2", "above_valence_band_eV": 2.07, "below_conduction_band_eV": 3.46}, {"charges": "+2/+1", "above_valence_band_eV": 3.05, "below_conduction_band_eV": 2.48}, {"charges": "+1/0", "above_valence_band_eV": 4.4, "below_conduction_band_eV": 1.13}, {"charges": "0/-1", "above_valence_band_eV": 4.6, "below_conduction_band_eV": 0.93}, {"charges": "-1/-2", "above_valence_band_eV": 5.12, "below_conduction_band_eV": 0.41}], "capture_of_a_carrier": {"charge_before": 1, "captures": "hole", "zero_phonon_line_eV": 3.05, "relaxation_energy_eV": 0.99, "mean_phonon_energy_meV": 63, "huang_rhys_factor": 15.7, "classical_barrier_to_nonradiative_capture_eV": 1.07, "emission_peak_if_radiative_eV": 2.06, "emission_width_at_300_K_eV": 0.64}}}, "DD-RSH-CAM": {"method": {"name": "DD-RSH-CAM supercell at one k-point, with the atoms relaxed from where r²SCAN left them after a search in PBEsol, and also from where the other hybrid did, and corrected for its size, with r²SCAN's changes of energy in a larger supercell of 192 atoms", "program": "Our DFT code, after the semilocal runs in VASP 6.6.1, with our own scripts for the search, the relaxations and the size correction", "known_error": "As it's run here, against 9 measured levels of interstitials (all in Si or Ge), this method was 0.23 eV off on average, or 20% of the gap (54% at worst), and mostly too high, where guessing mid-gap is 26% off. Any that it didn't find in the gap (2) count as at its edge. That missed our pass mark, since it lacked over a fifth of the levels. It gave no value for 1 more. The tests of the method as it's run here weren't blind: the calculation, and our rules for which values count, were refined after results on those cases had been seen, though nothing was fitted to them."}, "values": {"host_band_gap_eV": 6.48, "stable_charges": [5, 4, 3, 2, 1, 0, -1, -2], "further_charges_may_be_stable": true, "transition_levels": [{"charges": "+5/+4", "above_valence_band_eV": 0.1, "below_conduction_band_eV": 6.37}, {"charges": "+4/+3", "above_valence_band_eV": 0.46, "below_conduction_band_eV": 6.02}, {"charges": "+3/+2", "above_valence_band_eV": 3.26, "below_conduction_band_eV": 3.22}, {"charges": "+2/+1", "above_valence_band_eV": 4.55, "below_conduction_band_eV": 1.93}, {"charges": "+1/0", "above_valence_band_eV": 5.36, "below_conduction_band_eV": 1.11}, {"charges": "0/-1", "above_valence_band_eV": 5.6, "below_conduction_band_eV": 0.88}, {"charges": "-1/-2", "above_valence_band_eV": 5.61, "below_conduction_band_eV": 0.87}], "capture_of_a_carrier": {"charge_before": 2, "captures": "hole", "zero_phonon_line_eV": 3.26, "relaxation_energy_eV": 1.37, "mean_phonon_energy_meV": 65, "huang_rhys_factor": null, "classical_barrier_to_nonradiative_capture_eV": 0.65, "emission_peak_if_radiative_eV": 1.89, "emission_width_at_300_K_eV": 0.76}}}}, "formation_energy_from_the_elements_in_mid_gap": {"about": "The guest comes from its element at 0 K, and any atom that it replaces returns to its own, so no compound limits their chemical potentials. The Fermi level is in the middle of HSE06's gap, and each method has its own lowest charge there. The elements have r²SCAN's structures and magnetic orders in each method, but for weak moments and moves worth under 0.05 eV, and any change that r²SCAN found in a larger supercell is added in each. Unless it's noted otherwise, the r²SCAN and rev-vdW-DF2 values are VASP's, shifted by our DFT code's difference from it on single points in r²SCAN. The HSE06 value comes from the same code and supercells as its levels, with no dispersion forces. The rev-vdW-DF2 value comes from single points in VASP on r²SCAN's structures and spins, at each charge within 0.5 eV of the lowest in r²SCAN. HSE06's and rev-vdW-DF2's formation energies haven't been checked against measurements. HSE06's value rests on elemental Fe, and a hybrid is poorly suited to a magnetic metal.", "r²SCAN": {"program": "VASP, shifted towards our DFT code", "charge": 2, "energy_eV": 2.79}, "HSE06": {"program": "our DFT code", "charge": 2, "energy_eV": 2.17, "by_charge_with_fermi_level_at_valence_band_top_eV": {"+4": -6.48, "+3": -5.42, "+2": -3.35, "+1": -0.3, "0": 4.1, "−1": 8.7, "−2": 13.81}}, "rev-vdW-DF2": {"program": "VASP, shifted towards our DFT code", "charge": 2, "energy_eV": 2.92}, "agreement": {"on_the_sign": "they agree", "spread_eV": 0.75, "spread_as_percent_of_the_mean_size": 29}}, "explaining_quantities": {"about": "These are for the first supercell, and the charges that came out stable, except those whose energy is only an estimate. Each functional relaxes from the last one's structure, and stops once it's predicted to gain under 8 meV more (16 in r²SCAN, after its first step), so distances may be a few hundredths of an Å off its own minimum, or still the last one's. One k-point can split bonds that should be equal, by as much as 6% for a soft centre in a narrow gap, and so a splitting of that size doesn't show a real distortion. A guest's move off its site may be false too. Orbitals are Kohn–Sham ones at the supercell's one k-point, which misses the band edges, and count from that functional's own valence-band top with no correction for the cell's charge, so they aren't transition levels. The nearest atoms needn't all be bonded.", "host_band_edges_on_r²SCAN's_structure_with_the_mean_potentials_aligned": {"r²SCAN": {"valence_band_top_eV": 0.0, "conduction_band_bottom_eV": 4.39}, "HSE06": {"valence_band_top_eV": -0.73, "conduction_band_bottom_eV": 4.77}}, "host_static_permittivity_in_r²SCAN_principal_values": [21.9, 27.6, 28.1], "r²SCAN": {"moments_and_shares": "within VASP's atomic spheres", "by_charge": {"+5": {"nearest_atoms_Å": {"O": [1.8, 1.82, 1.85, 1.85, 1.85, 1.87]}, "largest_move_of_a_host_atom_Å": 0.88, "the_cell's_moment_μB": 3, "moment_on_the_guest_μB": 2.35, "highest_filled_orbital": {"eV": -0.06, "percent_on_the_guest": 1}, "lowest_empty_orbital": {"eV": 0.86, "percent_on_the_guest": 73}}, "+4": {"nearest_atoms_Å": {"O": [1.82, 1.82, 1.85, 1.87, 1.9, 1.97]}, "largest_move_of_a_host_atom_Å": 0.83, "the_cell's_moment_μB": 2, "moment_on_the_guest_μB": 1.74, "highest_filled_orbital": {"eV": 0.35, "percent_on_the_guest": 68}, "lowest_empty_orbital": {"eV": 1.37, "percent_on_the_guest": 79}}, "+3": {"nearest_atoms_Å": {"O": [1.84, 1.9, 1.9, 1.91, 1.98, 1.99]}, "largest_move_of_a_host_atom_Å": 0.69, "the_cell's_moment_μB": 1, "moment_on_the_guest_μB": 0.95, "highest_filled_orbital": {"eV": 0.75, "percent_on_the_guest": 76}, "lowest_empty_orbital": {"eV": 2.21, "percent_on_the_guest": 84}}, "+2": {"is_settled": false, "nearest_atoms_Å": {"O": [1.91, 1.93, 1.96, 1.99, 1.99, 2.03]}, "largest_move_of_a_host_atom_Å": 0.65, "the_cell's_moment_μB": 0, "highest_filled_orbital": {"eV": 1.54, "percent_on_the_guest": 83}, "lowest_empty_orbital": {"eV": 3.77, "percent_on_the_guest": 72}}, "+1": {"nearest_atoms_Å": {"O": [1.91, 1.99, 2.07, 2.08, 2.16]}, "largest_move_of_a_host_atom_Å": 0.25, "the_cell's_moment_μB": 3, "moment_on_the_guest_μB": 2.8, "highest_filled_orbital": {"eV": 2.08, "percent_on_the_guest": 74}, "lowest_empty_orbital": {"eV": 3.75, "percent_on_the_guest": 62}}, "0": {"is_settled": false, "nearest_atoms_Å": {"O": [1.9, 2.01, 2.07, 2.09, 2.14]}, "largest_move_of_a_host_atom_Å": 0.3, "the_cell's_moment_μB": 2, "moment_on_the_guest_μB": 2.4, "highest_filled_orbital": {"eV": 2.68, "percent_on_the_guest": 43}, "lowest_empty_orbital": {"eV": 3.79, "percent_on_the_guest": 56}}, "-1": {"nearest_atoms_Å": {"O": [1.94, 2.01, 2.09, 2.13, 2.14]}, "largest_move_of_a_host_atom_Å": 0.36, "the_cell's_moment_μB": 1, "moment_on_the_guest_μB": 1.62, "highest_filled_orbital": {"eV": 2.99, "percent_on_the_guest": 73}, "lowest_empty_orbital": {"eV": 4.39, "percent_on_the_guest": 7}}, "-2": {"nearest_atoms_Å": {"O": [1.89, 1.99, 1.99, 2.07]}, "largest_move_of_a_host_atom_Å": 0.46, "the_cell's_moment_μB": 0, "highest_filled_orbital": {"eV": 3.03, "percent_on_the_guest": 65}, "lowest_empty_orbital": {"eV": 4.43, "percent_on_the_guest": 1}}}}, "HSE06": {"moments_and_shares": "Hirshfeld's and Voronoi's, in our DFT code", "by_charge": {"+4": {"nearest_atoms_Å": {"O": [1.81, 1.82, 1.84, 1.86, 1.9, 1.92]}, "largest_move_of_a_host_atom_Å": 0.86, "the_cell's_moment_μB": 2, "moment_on_the_guest_μB": 1.83, "highest_filled_orbital": {"eV": -0.1, "percent_on_the_guest": 0}, "lowest_empty_orbital": {"eV": 3.22, "percent_on_the_guest": 72}}, "+3": {"nearest_atoms_Å": {"O": [1.92, 1.95, 1.98, 1.98, 1.99, 2.01]}, "largest_move_of_a_host_atom_Å": 0.74, "the_cell's_moment_μB": 5, "moment_on_the_guest_μB": 4.03, "highest_filled_orbital": {"eV": 0.34, "percent_on_the_guest": 22}, "lowest_empty_orbital": {"eV": 3.67, "percent_on_the_guest": 66}}, "+2": {"nearest_atoms_Å": {"O": [1.88, 1.96, 2.07, 2.08, 2.16, 2.24]}, "largest_move_of_a_host_atom_Å": 0.33, "the_cell's_moment_μB": 4, "moment_on_the_guest_μB": 3.44, "highest_filled_orbital": {"eV": 1.1, "percent_on_the_guest": 71}, "lowest_empty_orbital": {"eV": 4.45, "percent_on_the_guest": 51}}, "+1": {"nearest_atoms_Å": {"O": [1.93, 2.02, 2.09, 2.1, 2.22, 2.42]}, "largest_move_of_a_host_atom_Å": 0.24, "the_cell's_moment_μB": 3, "moment_on_the_guest_μB": 2.8, "highest_filled_orbital": {"eV": 2.19, "percent_on_the_guest": 69}, "lowest_empty_orbital": {"eV": 5.36, "percent_on_the_guest": 15}}, "0": {"nearest_atoms_Å": {"O": [1.91, 2.02, 2.08, 2.09, 2.14]}, "largest_move_of_a_host_atom_Å": 0.3, "the_cell's_moment_μB": 2, "moment_on_the_guest_μB": 2.5, "highest_filled_orbital": {"eV": 3.3, "percent_on_the_guest": 30}, "lowest_empty_orbital": {"eV": 5.25, "percent_on_the_guest": 17}}, "-1": {"nearest_atoms_Å": {"O": [1.96, 2.03, 2.08, 2.12, 2.14], "Zr": [2.44]}, "largest_move_of_a_host_atom_Å": 0.35, "the_cell's_moment_μB": 1, "moment_on_the_guest_μB": 1.92, "highest_filled_orbital": {"eV": 3.38, "percent_on_the_guest": 46}, "lowest_empty_orbital": {"eV": 5.47, "percent_on_the_guest": 9}}, "-2": {"nearest_atoms_Å": {"O": [2.09, 2.11, 2.12, 2.12, 2.19], "Zr": [2.44, 2.49, 2.58]}, "largest_move_of_a_host_atom_Å": 0.59, "the_cell's_moment_μB": 2, "moment_on_the_guest_μB": 2.34, "highest_filled_orbital": {"eV": 4.17, "percent_on_the_guest": 22}, "lowest_empty_orbital": {"eV": 5.57, "percent_on_the_guest": 1}}}}, "DD-RSH-CAM": {"moments_and_shares": "Hirshfeld's and Voronoi's, in our DFT code", "by_charge": {"+5": {"nearest_atoms_Å": {"O": [1.81, 1.84, 1.84, 1.84, 1.85, 1.85]}, "largest_move_of_a_host_atom_Å": 0.83, "the_cell's_moment_μB": 3, "moment_on_the_guest_μB": 3.45, "highest_filled_orbital": {"eV": -0.06, "percent_on_the_guest": 0}, "lowest_empty_orbital": {"eV": 2.46, "percent_on_the_guest": 24}}, "+4": {"nearest_atoms_Å": {"O": [1.82, 1.84, 1.89, 1.91, 1.92, 2.02]}, "largest_move_of_a_host_atom_Å": 0.88, "the_cell's_moment_μB": 4, "moment_on_the_guest_μB": 3.85, "highest_filled_orbital": {"eV": -0.06, "percent_on_the_guest": 1}, "lowest_empty_orbital": {"eV": 2.53, "percent_on_the_guest": 25}}, "+3": {"nearest_atoms_Å": {"O": [1.92, 1.96, 1.97, 1.98, 1.98, 2.0]}, "largest_move_of_a_host_atom_Å": 0.73, "the_cell's_moment_μB": 5, "moment_on_the_guest_μB": 4.24, "highest_filled_orbital": {"eV": -0.04, "percent_on_the_guest": 6}, "lowest_empty_orbital": {"eV": 5.46, "percent_on_the_guest": 51}}, "+2": {"nearest_atoms_Å": {"O": [1.97, 2.01, 2.01, 2.03, 2.09, 2.12]}, "largest_move_of_a_host_atom_Å": 0.52, "the_cell's_moment_μB": 4, "moment_on_the_guest_μB": 3.61, "highest_filled_orbital": {"eV": 1.42, "percent_on_the_guest": 69}, "lowest_empty_orbital": {"eV": 6.15, "percent_on_the_guest": 22}}, "+1": {"nearest_atoms_Å": {"O": [1.96, 2.05, 2.08, 2.1, 2.25, 2.27]}, "largest_move_of_a_host_atom_Å": 0.21, "the_cell's_moment_μB": 3, "moment_on_the_guest_μB": 3.04, "highest_filled_orbital": {"eV": 2.81, "percent_on_the_guest": 62}, "lowest_empty_orbital": {"eV": 6.41, "percent_on_the_guest": 4}}, "0": {"nearest_atoms_Å": {"O": [1.94, 2.03, 2.07, 2.08, 2.14]}, "largest_move_of_a_host_atom_Å": 0.27, "the_cell's_moment_μB": 2, "moment_on_the_guest_μB": 2.91, "highest_filled_orbital": {"eV": 3.83, "percent_on_the_guest": 23}, "lowest_empty_orbital": {"eV": 6.27, "percent_on_the_guest": 7}}, "-1": {"nearest_atoms_Å": {"O": [1.98, 2.04, 2.1, 2.11, 2.11]}, "largest_move_of_a_host_atom_Å": 0.32, "the_cell's_moment_μB": 1, "moment_on_the_guest_μB": 2.86, "highest_filled_orbital": {"eV": 4.56, "percent_on_the_guest": 22}, "lowest_empty_orbital": {"eV": 6.31, "percent_on_the_guest": 8}}, "-2": {"nearest_atoms_Å": {"O": [2.1, 2.1, 2.1, 2.12, 2.19], "Zr": [2.49, 2.52, 2.59]}, "largest_move_of_a_host_atom_Å": 0.54, "the_cell's_moment_μB": 2, "moment_on_the_guest_μB": 3.0, "highest_filled_orbital": {"eV": 4.5, "percent_on_the_guest": 24}, "lowest_empty_orbital": {"eV": 6.51, "percent_on_the_guest": 1}}}}}, "structure": {"host": {"relaxed_in": "r²SCAN", "relaxed_by": "our DFT code", "cell": {"a": 5.286, "b": 5.072, "c": 5.097}, "sites": [["Zr", "4a", 0.0306, 0.2335, 0], ["O", "4a", 0.1342, 0.4323, 0.3583], ["O", "4a", 0.2294, 0.9637, 0.7512]], "starting_structure": "a calculated one from the Materials Project"}, "defect_in_r²SCAN": {"supercell_vectors_Å": [[10.572, 0.0, 0.0], [5.286, -10.144, 0.0], [5.286, 0.0, -10.195]], "the_16_nearest_atoms_from_the_guest_by_charge_Å": {"+5": [["O", 0.24, -1.16, -1.36], ["O", 1.13, -1.07, 0.94], ["O", -1.31, -0.99, 0.85], ["O", 0.0, 1.3, 1.31], ["O", -1.34, 0.88, -0.92], ["O", 1.17, 1.21, -0.81], ["Zr", 2.74, -0.1, -0.07], ["Zr", -0.63, 2.76, -0.2], ["Zr", -0.68, -2.8, -0.14], ["Zr", -0.9, 0.09, 2.77], ["Zr", -0.99, -0.2, -2.86], ["O", -2.26, -1.51, -1.45], ["O", -2.58, 0.94, 1.67], ["Zr", -3.24, -0.13, -0.13], ["O", 2.86, 1.02, 1.64], ["O", 0.01, 1.47, -3.5]], "+4": [["O", 0.02, 1.27, 1.31], ["O", 0.41, -1.13, -1.37], ["O", -1.31, 0.86, -0.98], ["O", -1.29, -1.07, 0.83], ["O", 1.13, -1.18, 0.97], ["O", 1.22, 1.3, -0.84], ["Zr", 2.6, -0.21, -0.19], ["Zr", -0.53, 2.71, -0.28], ["Zr", -0.8, -0.02, 2.73], ["Zr", -0.52, -2.8, -0.18], ["Zr", -0.9, -0.26, -2.88], ["O", -2.14, -1.57, -1.48], ["Zr", -3.15, -0.2, -0.15], ["O", -2.56, 0.82, 1.71], ["O", 2.86, 0.87, 1.57], ["O", 0.06, 1.42, -3.51]], "+3": [["O", -1.3, 0.84, -1.0], ["O", 0.04, 1.32, 1.37], ["O", 0.5, -1.17, -1.42], ["O", 1.1, -1.2, 0.99], ["O", -1.35, -1.18, 0.85], ["O", 1.23, 1.3, -0.85], ["Zr", 2.55, -0.26, -0.23], ["Zr", -0.79, -0.12, 2.61], ["Zr", -0.48, 2.67, -0.29], ["Zr", -0.46, -2.76, -0.24], ["Zr", -0.83, -0.28, -2.88], ["O", -2.08, -1.6, -1.51], ["Zr", -3.12, -0.23, -0.18], ["O", -2.56, 0.79, 1.66], ["O", 2.86, 0.83, 1.55], ["O", 0.1, 1.41, -3.53]], "+2, not settled": [["O", -1.35, 0.86, -1.05], ["O", 1.07, -1.24, 1.03], ["O", 0.51, -1.22, -1.45], ["O", 0.06, 1.37, 1.44], ["O", 1.23, 1.3, -0.87], ["O", -1.39, -1.22, 0.84], ["Zr", 2.47, -0.28, -0.22], ["Zr", -0.78, -0.16, 2.54], ["Zr", -0.49, 2.6, -0.27], ["Zr", -0.45, -2.75, -0.25], ["Zr", -0.83, -0.28, -2.85], ["O", -2.08, -1.62, -1.51], ["Zr", -3.11, -0.24, -0.2], ["O", -2.56, 0.78, 1.65], ["O", 2.84, 0.8, 1.56], ["O", 0.1, 1.41, -3.52]], "+1": [["O", -1.32, 0.85, -1.09], ["O", 1.0, -1.36, 1.07], ["O", 0.19, 1.36, 1.55], ["O", 0.71, -1.29, -1.47], ["O", 1.39, 1.37, -0.91], ["Zr", 2.49, -0.33, -0.2], ["Zr", -0.68, -0.33, 2.47], ["O", -1.66, -1.67, 1.06], ["Zr", -0.34, 2.58, -0.26], ["Zr", -0.32, -2.77, -0.2], ["O", -1.91, -1.64, -1.49], ["Zr", -0.69, -0.33, -2.86], ["O", -2.43, 0.68, 1.61], ["Zr", -3.01, -0.3, -0.21], ["O", 2.9, 0.69, 1.6], ["O", 0.23, 1.37, -3.51]], "0, not settled": [["O", -1.32, 0.81, -1.09], ["O", 0.92, -1.4, 1.11], ["O", 0.17, 1.3, 1.59], ["O", 0.74, -1.31, -1.45], ["O", 1.41, 1.35, -0.89], ["Zr", 2.46, -0.4, -0.17], ["Zr", -0.75, -0.45, 2.41], ["Zr", -0.35, 2.54, -0.2], ["Zr", -0.37, -2.72, -0.14], ["Zr", -0.69, -0.38, -2.83], ["O", -1.85, -1.95, 1.2], ["Zr", -2.92, -0.39, -0.12], ["O", -1.9, -1.73, -1.46], ["O", -2.48, 0.6, 1.69], ["O", 2.87, 0.61, 1.66], ["O", 0.23, 1.31, -3.47]], "-1": [["O", -1.36, 0.8, -1.13], ["O", 0.89, -1.4, 1.13], ["O", 1.39, 1.3, -0.86], ["O", 0.73, -1.38, -1.45], ["O", 0.19, 1.3, 1.68], ["Zr", 2.42, -0.43, -0.13], ["Zr", -0.4, 2.43, -0.13], ["Zr", -0.77, -0.45, 2.41], ["Zr", -0.4, -2.72, -0.12], ["Zr", -0.72, -0.41, -2.76], ["Zr", -2.88, -0.41, -0.08], ["O", -1.88, -1.98, 1.23], ["O", -1.94, -1.78, -1.45], ["O", -2.52, 0.58, 1.75], ["O", 2.85, 0.59, 1.7], ["O", 0.21, 1.27, -3.45]], "-2": [["O", 1.32, -0.97, -0.94], ["O", -0.91, 1.18, 1.32], ["O", -0.83, 1.32, -1.24], ["O", -1.44, -1.38, -0.58], ["Zr", 0.31, -2.42, 0.29], ["Zr", -2.49, 0.29, 0.12], ["Zr", 0.64, 0.3, -2.49], ["Zr", 0.34, 2.6, 0.12], ["Zr", 0.65, 0.22, 2.59], ["Zr", 2.74, 0.29, 0.16], ["O", -0.21, -1.65, 2.28], ["O", 1.89, 1.71, -1.23], ["O", 1.8, 1.83, 1.48], ["O", 2.45, -0.74, 2.01], ["O", -0.3, -1.39, -3.2], ["O", -2.89, -0.72, 1.97]]}}}, "notes": {"on all the methods": ["Charges from +5 to −2 were calculated, in a supercell of 96 atoms whose images lie 10.6 Å apart. There, at one mean-value k-point, away from Γ, VASP relaxed 170 defect structures with PBEsol, and then, with r²SCAN, the best at each charge that the defect held. A relaxation stops, often at its first step in the second functional, once it is predicted to gain under 4 meV more in the first or 8 meV in the second (16 after its first step), and that gain is counted. One that runs out of steps may have up to 50 meV left. The size correction (after Kumagai and Oba) uses a static permittivity of 22 to 28 by axis. Of the structures in PBEsol, 88 began from random places, at charges of +5, +4, +3, +2, +1, 0, −1 and −2, and two of these came to no usable end. Where PBEsol left other forms near the best there, the lowest few were relaxed in r²SCAN too. Last, twelve in PBEsol began from the best structure of a nearby charge. That stage, with its finds carried to nearby charges, lowered the first supercell's own state by 0.44 eV at −2. Since the first supercell's size can decide between close structures, two more of them, at charges of +5 and 0, were relaxed in r²SCAN in a larger one too. No clearly lower state came of that.", "Only its likeliest places and some random ones were calculated, so a lower one may have been missed.", "A guest that takes a host atom's site, and leaves that atom between the others, can count as this defect too, but the search often misses such forms. The values aren't compared with those of the two as separate defects, which may cost less.", "Only the nearest neighbours are listed, so longer bonds may be left out.", "Every value leaves out spin–orbit coupling, which in r²SCAN hardly changes the host's gap.", "The host was relaxed with its symmetry kept. On a coarser k-mesh that both codes took, VASP's gap with the supercell's PAW files differs from our DFT code's in HSE06 by +0.004 eV (+0.1%), and in DD-RSH-CAM by +0.013 eV (+0.2%).", "DD-RSH-CAM's share of exact exchange comes from the electronic permittivity in r²SCAN, and wasn't made self-consistent. Fitted to the screening in the random-phase approximation on r²SCAN's bands, its inverse range is 1.49 Å⁻¹.", "The search can still miss a lower structure. In 91 settled defects of a random sample, twelve further random starting structures at each charge that they held lowered the least energy at some Fermi level by over 0.1 eV in 11, in r²SCAN's first supercell. The median of those falls was 0.4 eV (17% of the gap), and the largest 1.9 eV. Counting unstable charges too, 27 of 424 states fell by over 0.1 eV. This record's values include no such further random structures.", "At a charge of −2, the stage with random starts replaced the search's earlier state, for a gain of under 0.5 eV. That earlier state didn't go on to any larger supercell or hybrid, where it could be the lower. ", "To scale any error here, 0.1 eV is 1.8% of this crystal's gap in HSE06. The tests and other runs of ours that the methods' notes cite mostly used earlier builds of the programs."], "on r²SCAN": ["Aligned by the mean electrostatic potential, HSE06's valence-band top lies 0.73 eV below r²SCAN's, and its conduction-band bottom 0.38 eV above r²SCAN's, whose gap is 4.39 eV with the supercell's settings. Unless it is said below, a deep level stays put while those edges move, so its depth changes by that edge's shift.", "With r²SCAN, VASP also relaxed the states that are stable or nearly so in a larger supercell, of 192 atoms whose images lie 14.4 Å apart, and corrected them likewise. That changed their energies by +0.74 eV at +5, +0.41 eV at +4, +0.23 eV at +3, +0.14 eV at +2, −0.01 eV at +1, −0.01 eV at 0, −0.02 eV at −1 and −0.01 eV at −2. The results include those changes, while the structures and the relaxation that follows a capture are the first cell's. Any other charge takes the change of the nearest one that was repeated. Counting from the valence-band top, the first cell alone gave (+5/+4) at 0.82 eV; (+4/+3) at 1.33 eV; (+3/+2) at 2.23 eV; (+2/+1) at 3.01 eV; (+1/0) at 4.05 eV; (0/−1) at 4.19 eV; (−1/−2) at 5.05 eV. A still larger cell might move (+5/+4), (+4/+3), (+2/+1) and the formation energy by up to as much again, either way.", "At a charge of +2, it has 6 O at 1.91 to 2.03 Å. At a charge of +1, with three unpaired electrons and 85% of the atoms' spin on one Fe, it has 5 O at 1.91 to 2.16 Å. At a charge of +3, with one unpaired electron and 87% of the atoms' spin on one Fe, it has 6 O at 1.84 to 1.99 Å. At a charge of +4, with two unpaired electrons and 86% of the atoms' spin on one Fe, it has 6 O at 1.82 to 1.97 Å, and one O atom has moved 0.8 Å towards it. At a charge of 0, with two unpaired electrons and 77% of the atoms' spin on one Fe, it has 5 O at 1.90 to 2.14 Å.", "Of that relaxation, 0.28 eV is the correction for the cell's size, mostly for the ions' polarisation beyond it. The motion and its forces are only those within the cell. By the forces that set off that motion, the phonons' mean energy is 70 meV, and so the Huang–Rhys factor is 12. That makes the band 0.57 eV wide at half its height in the cold, and 0.61 eV at 300 K. The two states' parabolas cross 1.9 eV up, which is the classical barrier to capture without light. Any error in HSE06's gap passes into these energies. Stiff modes rule the phonons' mean energy, so the Huang–Rhys factor is a lower bound. This isn't the light of a transition within Fe's own d or f shells, which wasn't calculated. The electron is taken from its band's edge, though by this method it first traps itself in this crystal, by perhaps 0.28 eV, which would lower the zero-phonon line by as much. In our tests of an earlier version of this method in GaN, emission peaks were 0.15 to 0.9 eV too low, or 4 to 26% of its gap.", "Where Fe has a partly filled d or f shell, its levels are less sure, since r²SCAN misplaces such a shell. The spin isn't settled, since in the first supercell, with two unpaired electrons the charge of +2 lies only about 0.10 eV higher than with none; and with no unpaired electrons the charge of 0 lies only about 0.02 eV higher than with two. At a charge of +5 the correction for the cell's size is 1.9 eV. It takes the charge as a point, and hasn't been tested here at so high a charge, so what rests on that state is less sure than usual. The search stops at a charge of +5, though the defect may have more electrons to lose. So a level may be missing, and the formation energy too high where the Fermi level is low. Runs beyond it were made, but some didn't settle or moved atoms too far out for this cell.", "With the Fermi level less than 1.62 eV above the valence-band top its energy is below zero, so it would form until it had pushed the Fermi level back.", "The size correction reaches 1.9 eV in the first supercell, so the energy at a charge of +5 is less sure. The level (+5/+4) lies inside r²SCAN's own valence band, and would leave the gap if it moved with that edge to HSE06's. By this method, the last hole at a charge of +5 is bound hardly more deeply, if at all, than one that traps itself in the perfect crystal, which gains 0.52 eV with its self-interaction avoided. So it may belong or pass to the host, and that charge may not be stable. The charge 0 is stable by only 0.07 eV, which is within this method's error, so it may not be stable at all. Its structure at a charge of +5, −1 and −2 isn't described here, and may differ by bonds that are broken or made. HSE06 often makes so wide a gap too narrow, by a few tenths of an eV or, in the widest, by over 2 eV, so levels may lie further from one edge or both than is given, and one just inside the true gap may be missed. The edges' error also passes into the formation energies of charged states, and of those with a shallow or localised carrier.", "The chemical potentials rest on energies at 0 K in r²SCAN, by our DFT code, of the elements, the host and any competing phases, each relaxed within its symmetry and searched for lower magnetic states in small cells. Those phases were picked from lists of known and predicted crystals by earlier calculations and learned potentials' estimates, so one may have been missed. Unmeasured cells that seem to be only the host with a little of the guest weren't counted."], "on HSE06": ["Our DFT code then relaxed the perfect cell and 18 of the defect's structures in HSE06, on the same lattice. The perfect cell's atoms moved by up to 0.02 Å, which gained 0.05 eV, and the defect's structures were given the same moves beforehand. The valence-band top and the gap of 5.53 eV are HSE06's by our DFT code for the crystal's own cell, whose atoms were relaxed likewise, but on a k-mesh and with its symmetry kept. That widened the gap by 0.03 eV.", "At each structure's end our DFT code searched for a lower electronic state, with the net spin free. The atoms were held in that search, so it can miss a state that is lower only once they have moved. At a charge of +4 the state that counts is that search's, with two unpaired electrons, and lies 0.32 eV below the state with four unpaired electrons from which the search began, which is part of its gain on relaxing.", "At a charge of +4 the defect was also relaxed from the structure and spin that it has in DD-RSH-CAM, which gave the state that counts, whose gain on relaxing is from there. At a charge of +3 the defect was also relaxed from the structure and spin that it has in DD-RSH-CAM, which gave the state that counts, whose gain on relaxing is from there. At a charge of +2 the defect was also relaxed from the structure and spin that it has in DD-RSH-CAM, which gave no clearly lower state that it holds tightly. At a charge of −2 the defect was also relaxed from the structure and spin that it has in DD-RSH-CAM, which gave the state that counts, whose gain on relaxing is from there.", "With r²SCAN, VASP also relaxed the states that are stable or nearly so in a larger supercell, of 192 atoms whose images lie 14.4 Å apart, and corrected them likewise. That changed their energies by +0.74 eV at +5, +0.41 eV at +4, +0.23 eV at +3, +0.14 eV at +2, −0.01 eV at +1, −0.01 eV at 0, −0.02 eV at −1 and −0.01 eV at −2. HSE06 wasn't run in that cell, and its energies at those charges are given the same changes. A still larger cell might move a level by up to as much again, either way. Any other charge takes the change of the nearest one that was repeated.", "As the Fermi level rises through the gap, the defect's charge goes from +4 to +3, then +2, then +1, then 0, then −1, then −2. (+4/+3) lies 1.05 eV above the valence-band top and 4.48 eV below the conduction-band bottom. (+3/+2) lies 2.07 eV above the valence-band top and 3.46 eV below the conduction-band bottom. (+2/+1) lies 3.05 eV above the valence-band top and 2.48 eV below the conduction-band bottom. (+1/0) lies 4.40 eV above the valence-band top and 1.13 eV below the conduction-band bottom. (0/−1) lies 4.60 eV above the valence-band top and 0.93 eV below the conduction-band bottom. (−1/−2) lies 5.12 eV above the valence-band top and 0.41 eV below the conduction-band bottom.", "Counting from the valence-band top, the study from r²SCAN's energies, in HSE06's gap of 5.50 eV on r²SCAN's structure, has (+5/+4) at 0.49 eV; (+4/+3) at 1.15 eV; (+3/+2) at 2.14 eV; (+2/+1) at 2.87 eV; (+1/0) at 4.05 eV; (0/−1) at 4.18 eV; (−1/−2) at 5.06 eV.", "At a charge of +2, with four unpaired electrons and 86% of the atoms' spin on one Fe, it has 6 O at 1.88 to 2.24 Å. At a charge of +3, with five unpaired electrons and 81% of the atoms' spin on one Fe, it has 6 O at 1.92 to 2.01 Å, and 2 O atoms have moved 0.6 to 0.7 Å off their sites. At a charge of +1, with three unpaired electrons and 86% of the atoms' spin on one Fe, it has 5 O at 1.93 to 2.22 Å. At a charge of +4, with two unpaired electrons and 88% of the atoms' spin on one Fe, it has 6 O at 1.81 to 1.92 Å, and one O atom has moved 0.9 Å towards it. At a charge of 0, with two unpaired electrons and 74% of the atoms' spin on one Fe, it has 5 O at 1.91 to 2.14 Å.", "The defect's own relaxation in HSE06 gained 0.08 eV at +5, 0.43 eV at +4, 0.07 eV at +3, 0.10 eV at +2, 0.05 eV at +1, 0.02 eV at 0, 0.01 eV at −1 and 0.12 eV at −2.", "At a charge of +1 the defect can capture a hole from the valence-band top, which frees 3.05 eV. The atoms then move, by 2.8 amu^½ Å in mass-weighted distance, and give 0.99 eV to phonons, so the emission peaks at 2.06 eV. Of that relaxation, 0.33 eV is the correction for the cell's size, mostly for the ions' polarisation beyond it. The motion and its forces are only those within the cell. By the forces that set off that motion, the phonons' mean energy is 63 meV, and so the Huang–Rhys factor is 16. That makes the band 0.59 eV wide at half its height in the cold, and 0.64 eV at 300 K. The two states' parabolas cross 1.1 eV up, which is the classical barrier to capture without light. Any error in HSE06's gap passes into these energies. Stiff modes rule the phonons' mean energy, so the Huang–Rhys factor is a lower bound. This isn't the light of a transition within Fe's own d or f shells, which wasn't calculated. This hybrid's light, as it's calculated here, wasn't checked against measurement.", "Where Fe has a partly filled d or f shell, its levels are less sure, since its starting structures and spins come from semilocal functionals, and a hybrid too can misplace such a shell. The search stops at a charge of +5, though the defect may have more electrons to lose. So a level may be missing where the Fermi level is low. Runs beyond it were made, but some didn't settle or moved atoms too far out for this cell.", "The charge 0 is stable by only 0.10 eV, which is within this method's error, so it may not be stable at all. HSE06 often makes so wide a gap too narrow, by a few tenths of an eV or, in the widest, by over 2 eV, so levels may lie further from one edge or both than is given, and one just inside the true gap may be missed."], "on DD-RSH-CAM": ["Our DFT code then relaxed the perfect cell and 18 of the defect's structures in DD-RSH-CAM, on the same lattice. The perfect cell's atoms moved by up to 0.06 Å, which gained 0.20 eV, and the defect's structures were given the same moves beforehand. The valence-band top and the gap of 6.48 eV are DD-RSH-CAM's by our DFT code for the crystal's own cell, whose atoms were relaxed likewise, but on a k-mesh and with its symmetry kept. That widened the gap by 0.08 eV. DD-RSH-CAM's share of exact exchange falls from 100% at short range to 20% at long range, which is the inverse of the crystal's electronic permittivity, and is half way between at 0.3 Å. Where a band edge is made of d levels whose shell isn't full, DD-RSH-CAM's gap can be far too wide: by 1 to 3 eV in the monoxides from MnO to NiO (Liu et al., 2020, J. Phys.: Condens. Matter 32, 015502). In our tests it is 0.7 eV too wide in TiO₂, whose shell is empty, and in LiCoO₂, whose cobalt has no moment, it is 6.5 eV where HSE06 gives 4.2.", "At each structure's end our DFT code searched for a lower electronic state, with the net spin free. The atoms were held in that search, so it can miss a state that is lower only once they have moved. At a charge of +4 the state that counts is that search's, with four unpaired electrons, and lies 0.58 eV below the state with two unpaired electrons from which the search began, which is part of its gain on relaxing. At a charge of +3 the state that counts is that search's, with five unpaired electrons, and lies 1.59 eV below the state with one unpaired electron from which the search began, which is part of its gain on relaxing. At a charge of +2 the state that counts is that search's, with four unpaired electrons, and lies 1.35 eV below the state with no net spin from which the search began, which is part of its gain on relaxing. At a charge of −2 the state that counts is that search's, with two unpaired electrons, and lies 1.74 eV below the state with no net spin from which the search began, which is part of its gain on relaxing.", "At a charge of +4 the defect was also relaxed from the structure and spin that it has in HSE06, which gave no clearly lower state that it holds tightly. At a charge of +3 the defect was also relaxed from the structure and spin that it has in HSE06, which gave no clearly lower state that it holds tightly. At a charge of +2 the defect was also relaxed from the structure and spin that it has in HSE06, which gave no clearly lower state that it holds tightly. At a charge of −2 the defect was also relaxed from the structure and spin that it has in HSE06, which gave no clearly lower state that it holds tightly.", "With r²SCAN, VASP also relaxed the states that are stable or nearly so in a larger supercell, of 192 atoms whose images lie 14.4 Å apart, and corrected them likewise. That changed their energies by +0.74 eV at +5, +0.41 eV at +4, +0.23 eV at +3, +0.14 eV at +2, −0.01 eV at +1, −0.01 eV at 0, −0.02 eV at −1 and −0.01 eV at −2. DD-RSH-CAM wasn't run in that cell, and its energies at those charges are given the same changes. A still larger cell might move a level by up to as much again, either way. Any other charge takes the change of the nearest one that was repeated.", "As the Fermi level rises through the gap, the defect's charge goes from +5 to +4, then +3, then +2, then +1, then 0, then −1, then −2. (+5/+4) lies 0.10 eV above the valence-band top and 6.37 eV below the conduction-band bottom. (+4/+3) lies 0.46 eV above the valence-band top and 6.02 eV below the conduction-band bottom. (+3/+2) lies 3.26 eV above the valence-band top and 3.22 eV below the conduction-band bottom. (+2/+1) lies 4.55 eV above the valence-band top and 1.93 eV below the conduction-band bottom. (+1/0) lies 5.36 eV above the valence-band top and 1.11 eV below the conduction-band bottom. (0/−1) lies 5.60 eV above the valence-band top and 0.88 eV below the conduction-band bottom. (−1/−2) lies 5.61 eV above the valence-band top and 0.87 eV below the conduction-band bottom.", "Counting from the valence-band top, the study from r²SCAN's energies, in HSE06's gap of 5.5 eV, has (+5/+4) at 0.49 eV; (+4/+3) at 1.15 eV; (+3/+2) at 2.14 eV; (+2/+1) at 2.87 eV; (+1/0) at 4.05 eV; (0/−1) at 4.18 eV; (−1/−2) at 5.06 eV.", "At a charge of +2, with four unpaired electrons and 88% of the atoms' spin on one Fe, it has 6 O at 1.97 to 2.12 Å. At a charge of +3, with five unpaired electrons and 85% of the atoms' spin on one Fe, it has 6 O at 1.92 to 2.00 Å, and 2 O atoms have moved 0.6 to 0.7 Å off their sites. At a charge of +1, with three unpaired electrons and 85% of the atoms' spin on one Fe, it has 6 O at 1.96 to 2.27 Å. At a charge of +4, with four unpaired electrons and 87% of the atoms' spin on one Fe, it has 6 O at 1.82 to 2.02 Å, and 3 O atoms have moved 0.7 to 0.9 Å off their sites. At a charge of 0, with two unpaired electrons and 71% of the atoms' spin on one Fe, it has 5 O at 1.94 to 2.14 Å.", "The defect's own relaxation in DD-RSH-CAM gained 0.24 eV at +5, 0.90 eV at +4, 1.81 eV at +3, 1.51 eV at +2, 0.14 eV at +1, 0.06 eV at 0, 0.15 eV at −1 and 2.06 eV at −2.", "At a charge of +2 the defect can capture a hole from the valence-band top, which frees 3.26 eV. The atoms then move, by 5.0 amu^½ Å in mass-weighted distance, and give 1.37 eV to phonons, so the emission peaks at 1.89 eV. Of that relaxation, 0.41 eV is the correction for the cell's size, mostly for the ions' polarisation beyond it. The motion and its forces are only those within the cell. By the forces that set off that motion, the phonons' mean energy is 65 meV. That makes the band 0.70 eV wide at half its height in the cold, and 0.76 eV at 300 K. The two states' parabolas cross 0.65 eV up, which is the classical barrier to capture without light. Any error in DD-RSH-CAM's gap passes into these energies. Stiff modes rule the phonons' mean energy, and far softer ones the atoms' motion, so that Huang–Rhys factor can't be trusted. This isn't the light of a transition within Fe's own d or f shells, which wasn't calculated. This hybrid's light, as it's calculated here, wasn't checked against measurement.", "Where Fe has a partly filled d or f shell, its levels are less sure, since its starting structures and spins come from semilocal functionals, and a hybrid too can misplace such a shell. That near the valence-band top, and at so high a charge, (+5/+4) may not lie in the gap at all, given the error of the correction for the cell's size. At a charge of +5 the correction for the cell's size is 1.4 eV. It takes the charge as a point, and hasn't been tested here at so high a charge, so what rests on that state is less sure than usual. The search stops at a charge of +5, though the defect may have more electrons to lose. So a level may be missing where the Fermi level is low. Runs beyond it were made, but some didn't settle or moved atoms too far out for this cell.", "The charges 0 and −1 are stable by 0.12 eV at most, which is within this method's error, so they may not all be stable. In the study in r²SCAN, the last hole at a charge of +5 is bound hardly more deeply, if at all, than one that traps itself in the perfect crystal, which gains 0.52 eV with its self-interaction avoided. So it may belong or pass to the host, and that charge may not be stable."]}, "run_times": ["HSE06 single point, with a search for lower states, in our DFT code (96 atoms): 15 s on one H200.", "HSE06 relaxation, with a search for lower states, in our DFT code (96 atoms): 14 s on one H200.", "HSE06 band edges of the host in our DFT code (12 atoms): 16 s on 16 vCPUs (AMD EPYC).", "HSE06 relaxation of the host's own cell in our DFT code (12 atoms): 37 s on 8 vCPUs (AMD EPYC).", "HSE06 band edges of the host in our DFT code (12 atoms): 73 s on 8 vCPUs (Intel Xeon).", "HSE06 relaxation, with a search for lower states, in our DFT code, 18 runs (97 atoms): 1,141 to 9,274 s each on 8 vCPUs (AMD EPYC, Intel Xeon).", "DD-RSH-CAM single point, with a search for lower states, in our DFT code (96 atoms): 26 s on one H200.", "DD-RSH-CAM relaxation, with a search for lower states, in our DFT code (96 atoms): 19 s on one H200.", "DD-RSH-CAM band edges of the host in our DFT code (12 atoms): 26 s on 16 vCPUs (AMD EPYC).", "DD-RSH-CAM relaxation of the host's own cell in our DFT code (12 atoms): 79 s on 8 vCPUs (AMD EPYC).", "DD-RSH-CAM band edges of the host in our DFT code (12 atoms): 36 s on 8 vCPUs (AMD EPYC).", "DD-RSH-CAM relaxation, with a search for lower states, in our DFT code, 19 runs (96 to 97 atoms): 1,668 to 19,871 s each on 8 vCPUs (AMD EPYC, Intel Xeon).", "HSE06 single point, with a search for lower states, in our DFT code (97 atoms): 2,137 s on 8 vCPUs (Intel Xeon).", "DD-RSH-CAM single point, with a search for lower states, in our DFT code (97 atoms): 1,060 s on 8 vCPUs (AMD EPYC).", "HSE06 single point of a reference in our DFT code (1 atoms): 72 s on 8 vCPUs (AMD EPYC).", "r²SCAN single point, with a search for lower states, in our DFT code, 9 runs (96 to 97 atoms): 101 to 641 s each on 8 vCPUs (AMD EPYC, Intel Xeon).", "r²SCAN single point of a reference in our DFT code (1 atoms): 8 s on 8 vCPUs (AMD EPYC).", "G₀W₀ of the host in our DFT code (12 atoms): 18 s on 16 vCPUs (AMD EPYC).", "G₀W₀ of a doped supercell in our DFT code, 2 runs (97 atoms): 171 s each on 16 vCPUs (Intel Xeon)."]}